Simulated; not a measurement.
{"formula": "Sc3SiC", "space_group": "P4/mbm", "property": "electric field gradients and quadrupole couplings", "method": {"name": "r²SCAN", "program": "dft", "known_error": "In our tests on 74 crystals, 83 quadrupole couplings of various elements lay typically 10% from the measured ones, and within 25% four times in five, though small ones can be far off."}, "notes": ["The gradients are for atoms at rest. Vzz is the tensor's principal value of largest size. A coupling is the size of eQVzz/h, for the isotope's tabulated quadrupole moment Q (Stone, IAEA, INDC(NDS)-0833, 2021). A site's number counts its element's sites in the structure's order."], "caution": "Some of these results are doubtful; see the notes after them.", "values": {"sites": {"Sc1": {"Vzz_1e21_V_per_m2": -12.2, "asymmetry": 0.0, "Vzz_axis": "along c (towards a neighbouring C)", "isotope": "45Sc", "quadrupole_coupling_size_MHz": 65.1, "highest_NQR_line_MHz": 13.9}, "Sc2": {"Vzz_1e21_V_per_m2": -12.0, "asymmetry": 0.01, "Vzz_axis": "at right angles to c (towards a neighbouring C)", "isotope": "45Sc", "quadrupole_coupling_size_MHz": 63.6, "highest_NQR_line_MHz": 13.6}, "Si": {"Vzz_1e21_V_per_m2": 1.21, "asymmetry": 0.69}, "C": {"Vzz_1e21_V_per_m2": 0.02}}}, "structure": {"cell": {"a": 6.243, "c": 4.43}, "sites": [["Sc", "2a", 0, 0, 0], ["Sc", "4h", 0.2306, 0.7306, 0.5], ["Si", "2d", 0, 0.5, 0], ["C", "2b", 0, 0, 0.5]], "relaxed_in": "r²SCAN", "starting_structure": "a calculated one from the Alexandria database"}, "ground_state": {"method": "r²SCAN", "program": "dft", "energy_above_hull_meV_per_atom": 0, "magnetic_order": "none"}, "notes_on_the_results": {"notes": ["At Si and C, a coarser mesh of k-points may change the gradient by up to a quarter, or by 0.04 × 10²¹ V/m² where it is small.", "At C the asymmetry comes out as 0.00. Only Vzz is given as a value, and it shows only that the gradient is near zero, since in a metal so small a one may be mostly the k-mesh's noise."]}, "run_times": {"this_property": ["r²SCAN single point with electric field gradients (10 atoms, 2,420 k-points): 12 s on 16 vCPUs (AMD EPYC).", "r²SCAN single point with electric field gradients (10 atoms, 1,000 k-points): 19 s on 4 vCPUs (AMD EPYC).", "Together these used 4.5 vCPU-minutes."]}}